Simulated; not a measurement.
{"formula": "Sr3Te2Se", "space_group": "Immm", "property": "Bader charges", "method": {"name": "r²SCAN+rVV10, with Bader's analysis of the density", "program": "our DFT code", "known_error": "In our tests on over 100 crystals, our DFT code's and VASP's mean charges of an element differed by 0.01 e in the median, and by about 0.3 e at most, in perchlorates, where our DFT code's match a calculation with all the electrons."}, "notes": ["A Bader charge is not an oxidation state: in a salt it's usually smaller, and in an alloy it also counts how the atoms share the space.", "Our own script averages the atoms' charges, and gives any maximum of the density on a bond between two like atoms of a non-metal or metalloid to those atoms.", "The values leave out spin–orbit coupling.", "The remaining notes are on the crystal's structure and ground state.", "The gap in r²SCAN+rVV10 is typically 20 to 30% too narrow, by our tests.", "With spin–orbit coupling a gap in r²SCAN+rVV10 is usually too narrow, so it needn't be nearer the real one than the gap without."], "values": {"mean_charges_e": {"Sr": 1.49, "Te": -1.47, "Se": -1.52}, "mean_basin_volumes_Å3": {"Sr": 20.3, "Te": 51.8, "Se": 44.3}}, "structure": {"cell": {"a": 4.601, "b": 6.546, "c": 13.867}, "sites": [["Sr", "2a", 0, 0, 0], ["Sr", "4i", 0, 0, 0.3438], ["Te", "4j", 0.5, 0, 0.1691], ["Se", "2d", 0.5, 0, 0.5]], "relaxed_in": "r²SCAN+rVV10", "starting_structure": "a calculated one from the Alexandria database"}, "ground_state": {"method": "r²SCAN+rVV10", "program": "our DFT code", "energy_above_hull_meV_per_atom": 20, "magnetic_order": "none"}, "run_times": {"this_property": ["Our DFT code, r²SCAN+rVV10 single point with Bader charges (6 atoms, 200 k-points): 20 s on 4 vCPUs (AMD EPYC)."]}}